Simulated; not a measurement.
{"formula": "Cs2K2HgBi2", "space_group": "R-3m", "property": "relaxed structure and formation energy", "method": {"name": "r²SCAN+rVV10", "program": "our DFT code"}, "notes": ["A learned potential took the relaxation's first steps, and DFT finished it. No distortion of lower symmetry was looked for, except any that an order of spins or orbitals brings, so the crystal may be unstable against one.", "The values with spin–orbit coupling rest on a further run, with no atom moved. All the others leave it out. In our tests on six compounds, our DFT code and VASP differed by 0.01 eV per atom on average in the coupling's effect on the formation energy.", "The hull is built from a list of measured and predicted phases of these elements, in the same method. Most of those were relaxed by a learned potential and then loosely by DFT, which in a few left the potential's cell as it was.", "Without spin–orbit coupling, which lowers free atoms of Tl, Pb, Bi and Po, the cohesive energy is too high.", "Our list of phases has no other structure of this formula, so none was compared.", "Its two gaps alone don't show whether spin–orbit coupling has inverted the bands.", "Without spin–orbit coupling, the gap in r²SCAN+rVV10 of a compound of Pb, Bi or Po can be far wider than the real one, as it is in PbTe and Bi₂Te₃.", "With spin–orbit coupling a gap in r²SCAN+rVV10 is usually too narrow, unless the bands are inverted, so it needn't be nearer the real one than the gap without."], "values": {"formation_energy_eV_per_atom": -0.495, "energy_above_hull_meV_per_atom": 12, "cohesive_energy_eV_per_atom": 1.82, "band_gap_eV": 0.76, "gap_is_direct": false, "least_direct_gap_eV": 0.94, "density_g_per_cm3": 4.59, "volume_Å3_per_atom": 49.77, "magnetic_order": "none", "formation_energy_with_spin_orbit_eV_per_atom": -0.508, "band_gap_with_spin_orbit_eV": 0.52, "least_direct_gap_with_spin_orbit_eV": 0.54, "dimensions_of_bonding": 3, "is_polar": false, "nearest_neighbours_Å": {"Hg–Bi": 2.75, "K–Bi": 3.5, "Cs–Hg": 3.88}, "neighbours": {"Cs": "3 Hg at 3.88 Å, 3 Bi at 3.95 Å, 4 K (3 at 4.41 and 1 at 5.01 Å) and 3 Cs at 4.47 Å", "K": "4 Bi (1 at 3.50 and 3 at 3.79 Å), 4 Cs (3 at 4.41 and 1 at 5.01 Å) and 3 K at 4.45 Å", "Hg": "2 Bi at 2.75 Å (180° apart) and 6 Cs at 3.88 Å", "Bi": "1 Hg at 2.75 Å, 4 K (1 at 3.50 and 3 at 3.79 Å) and 3 Cs at 3.95 Å"}, "lowest_mixture_of_other_formulas": [{"formula": "Cs4HgBi2", "space_group": "R-3m", "share_of_atoms": 0.5, "formation_energy_eV_per_atom": -0.53, "structure_is_from": "OQMD"}, {"formula": "K4HgBi2", "space_group": "C222_1", "share_of_atoms": 0.5, "formation_energy_eV_per_atom": -0.484, "structure_is_by_analogy": true}], "energy_above_that_mixture_meV_per_atom": 12}, "structure": {"cell": {"a": 6.349, "c": 29.935}, "sites": [["Cs", "6c", 0, 0, 0.3761], ["K", "6c", 0, 0, 0.2087], ["Hg", "3a", 0, 0, 0], ["Bi", "6c", 0, 0, 0.0919]], "relaxed_in": "r²SCAN+rVV10", "before_relaxation": {"source": "a calculated one from the Open Quantum Materials Database", "space_group": "R-3m", "cell": {"a": 6.53, "c": 30.443}, "sites": [["Cs", "6c", 0, 0, 0.3839], ["K", "6c", 0, 0, 0.209], ["Hg", "3a", 0, 0, 0], ["Bi", "6c", 0, 0, 0.0924]]}}, "notes_on_the_results": {"notes": ["The formation energy is relative to bcc Cs, bcc K, solid Hg and rhombohedral Bi.", "No moments survive from a start with parallel spins.", "The band gap is indirect, from the zone-boundary point k = (0, 0.5, 1) to Γ. The least direct gap lies at Γ. Here k is in the reciprocal axes of the conventional cell."], "on_the_method": {"known_error": "On compounds with a large volume per atom in our tests, it missed measured formation enthalpies by 0.06 eV per atom and volumes by 1.7% on average. Its competing phases and elements may have used any of our builds. Put on one zero, their energies agreed within 0.13 meV per atom in nine of ten, but about one magnetic run in fifty ended in another state."}}, "run_times": {"relaxation_and_ground_state": ["The learned potential PET-MAD, first guess at the structure, which DFT may not use (7 atoms): 9 s on 4 vCPUs (AMD EPYC).", "Our DFT code, r²SCAN+rVV10 single point, 3 runs (7 atoms): from 10 s (32 k-points) to 18 s (36 k-points, spin-polarised) on 4 vCPUs (Intel Xeon), summing to 43 s.", "Our DFT code, r²SCAN+rVV10 relaxation (7 atoms, 64 k-points, 6 steps): 18 s on 4 vCPUs (Intel Xeon).", "Our DFT code, r²SCAN+rVV10 relaxation (7 atoms, 108 k-points, 2 steps): 12 s on 16 vCPUs (Intel Xeon).", "Our DFT code, r²SCAN+rVV10 single point with band energies (7 atoms, 108 k-points, bands at 48 k-points): 6 s on 16 vCPUs (AMD EPYC).", "Our DFT code, r²SCAN+rVV10 single point with band energies (7 atoms, 108 k-points, bands at 9 k-points): 15 s on 4 vCPUs (Intel Xeon).", "Our DFT code, r²SCAN+rVV10+SOC single point with band energies, 2 runs (7 atoms, 32 k-points): 5 s (bands at 9 k-points) and 21 s (with a search for the band edges over many further k-points) on 16 vCPUs (Intel Xeon).", "Together these used 17 vCPU-minutes."]}}